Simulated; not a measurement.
{"series": "Wet etching by HF, with 3 further water molecules: MH₃–M′H₃", "what_changes": "the elements M and M′", "about": "These values are gathered from the members' own records, and the series may have further members that aren't given here. A pair of members is compared in the methods that have both. The methods disagree on it if two put it in opposite orders, each by more than any stated margin, and it's otherwise too close to tell if one is within that margin. Signs are counted likewise. A percentage is null where the mean size is within the margin. Agreement between methods doesn't show that they're right.", "quantities": [{"quantity": "the free-energy barrier at 25 °C, in kJ/mol, as the largest rise from the separate reactants, their complex or an intermediate", "methods_and_checks": ["Each cluster is a free molecule, whose name gives the bond that breaks after a dash, or as atoms 1 and 2 of its SMILES, and one step's rate isn't a film's etch rate. The functionals' values are def2-TZVPD single points by PySCF 2.15.1, in SMD water unless another continuum is named, on B3LYP-D4's structures, which a learned potential proposed, and with B3LYP-D4's vibrations. Any CCSD(T) is Psi4 1.11's DLPNO, with MP2's correction to the basis limit and ωB97M-V's solvation. The separate reactants are the cluster alone, and the etchant with its waters, each at 1 mol/L but for water, which is pure. Every method's barrier is along the path whose top is the lowest found by ωB97M-V, though it may start from a minimum beside that path, and every method's highest free energy is on that same path, which needn't be the lowest by the other methods. These calculations missed their check against measurements. ωB97M-V's barriers are 13 kJ/mol (17%) off on average for molecules in water, and order 49 of 53 clearly different pairs rightly, but its differences are about as far off as the measured ones are large. Against films' etch rates it's 27 kJ/mol (30%) off for Si, Ge and their compounds, and 44 (54%) too low for metals' oxides. It orders only 24 of 35 clear pairs of films rightly, and wrongly makes nitride faster than silica in dilute HF, and Ge slower than Si in H₂O₂."], "members": [{"member": "SiH₃–SiH₃", "note": "Associative.", "ωB97M-V": 108.3, "PBE0-D3(BJ)": 107.5, "r²SCAN-D4": 104.2, "LC-ωPBE-D3(BJ)": 120.4, "CCSD(T)": 124.0, "ωB97M-V in C-PCM": 120.0}, {"member": "SiH₃–GeH₃", "note": "Associative.", "ωB97M-V": 85.1, "PBE0-D3(BJ)": 89.1, "r²SCAN-D4": 82.4, "LC-ωPBE-D3(BJ)": 101.2, "CCSD(T)": 95.4, "ωB97M-V in C-PCM": 94.0}, {"member": "GeH₃–SiH₃", "note": "Direct.", "ωB97M-V": 169.6, "PBE0-D3(BJ)": 168.1, "r²SCAN-D4": 166.6, "LC-ωPBE-D3(BJ)": 177.5, "CCSD(T)": 186.8, "ωB97M-V in C-PCM": 185.1}, {"member": "GeH₃–GeH₃", "note": "Direct. Its record lists a doubt.", "ωB97M-V": 156.2, "PBE0-D3(BJ)": 158.0, "r²SCAN-D4": 149.5, "LC-ωPBE-D3(BJ)": 167.4, "CCSD(T)": 171.9, "ωB97M-V in C-PCM": 165.8}, {"member": "SiH₃–SnH₃", "note": "Associative. Its record lists a doubt.", "ωB97M-V": 78.0, "PBE0-D3(BJ)": 87.4, "r²SCAN-D4": 76.3, "LC-ωPBE-D3(BJ)": 101.7, "CCSD(T)": 84.2, "ωB97M-V in C-PCM": 89.5}, {"member": "GeH₃–SnH₃", "note": "Direct.", "ωB97M-V": 143.5, "PBE0-D3(BJ)": 141.7, "r²SCAN-D4": 132.8, "LC-ωPBE-D3(BJ)": 154.4, "CCSD(T)": 158.9, "ωB97M-V in C-PCM": 154.3}], "agreement": {"margin": 4.0, "all methods": {"on_each_member's_sign": {"agree": 6, "disagree": 0}, "on_each_pair's_order": {"agree": 14, "disagree": 0, "too_close_to_tell": 1}}, "PBE0-D3(BJ) against ωB97M-V": {"on_each_member's_sign": {"agree": 6, "disagree": 0}, "on_each_pair's_order": {"agree": 14, "disagree": 0, "too_close_to_tell": 1}, "mean_difference": 1.85, "mean_absolute_difference_as_percent_of_the_mean_size": 2.6, "mean_absolute_difference_in_changes_between_members_as_percent_of_their_mean_size": 10.6}, "r²SCAN-D4 against ωB97M-V": {"on_each_member's_sign": {"agree": 6, "disagree": 0}, "on_each_pair's_order": {"agree": 15, "disagree": 0}, "mean_difference": -4.82, "mean_absolute_difference_as_percent_of_the_mean_size": 3.9, "mean_absolute_difference_in_changes_between_members_as_percent_of_their_mean_size": 8.2}, "LC-ωPBE-D3(BJ) against ωB97M-V": {"on_each_member's_sign": {"agree": 6, "disagree": 0}, "on_each_pair's_order": {"agree": 14, "disagree": 0, "too_close_to_tell": 1}, "mean_difference": 13.7, "mean_absolute_difference_as_percent_of_the_mean_size": 11.1, "mean_absolute_difference_in_changes_between_members_as_percent_of_their_mean_size": 13.5}, "CCSD(T) against ωB97M-V": {"on_each_member's_sign": {"agree": 6, "disagree": 0}, "on_each_pair's_order": {"agree": 15, "disagree": 0}, "mean_difference": 13.4, "mean_absolute_difference_as_percent_of_the_mean_size": 10.9, "mean_absolute_difference_in_changes_between_members_as_percent_of_their_mean_size": 10.1}, "ωB97M-V in C-PCM against ωB97M-V": {"on_each_member's_sign": {"agree": 6, "disagree": 0}, "on_each_pair's_order": {"agree": 15, "disagree": 0}, "mean_difference": 11.3, "mean_absolute_difference_as_percent_of_the_mean_size": 9.2, "mean_absolute_difference_in_changes_between_members_as_percent_of_their_mean_size": 5.7}}}, {"quantity": "the path's highest free energy above the separate reactants at 25 °C, in kJ/mol", "methods_and_checks": ["Each cluster is a free molecule, whose name gives the bond that breaks after a dash, or as atoms 1 and 2 of its SMILES, and one step's rate isn't a film's etch rate. The functionals' values are def2-TZVPD single points by PySCF 2.15.1, in SMD water unless another continuum is named, on B3LYP-D4's structures, which a learned potential proposed, and with B3LYP-D4's vibrations. Any CCSD(T) is Psi4 1.11's DLPNO, with MP2's correction to the basis limit and ωB97M-V's solvation. The separate reactants are the cluster alone, and the etchant with its waters, each at 1 mol/L but for water, which is pure. Every method's barrier is along the path whose top is the lowest found by ωB97M-V, though it may start from a minimum beside that path, and every method's highest free energy is on that same path, which needn't be the lowest by the other methods. These calculations missed their check against measurements. ωB97M-V's barriers are 13 kJ/mol (17%) off on average for molecules in water, and order 49 of 53 clearly different pairs rightly, but its differences are about as far off as the measured ones are large. Against films' etch rates it's 27 kJ/mol (30%) off for Si, Ge and their compounds, and 44 (54%) too low for metals' oxides. It orders only 24 of 35 clear pairs of films rightly, and wrongly makes nitride faster than silica in dilute HF, and Ge slower than Si in H₂O₂."], "members": [{"member": "SiH₃–SiH₃", "ωB97M-V": 108.3, "PBE0-D3(BJ)": 107.5, "r²SCAN-D4": 104.2, "LC-ωPBE-D3(BJ)": 120.4, "CCSD(T)": 124.0, "ωB97M-V in C-PCM": 120.0}, {"member": "SiH₃–GeH₃", "ωB97M-V": 85.1, "PBE0-D3(BJ)": 89.1, "r²SCAN-D4": 82.4, "LC-ωPBE-D3(BJ)": 101.2, "CCSD(T)": 95.4, "ωB97M-V in C-PCM": 94.0}, {"member": "GeH₃–SiH₃", "ωB97M-V": 169.6, "PBE0-D3(BJ)": 168.1, "r²SCAN-D4": 166.6, "LC-ωPBE-D3(BJ)": 177.5, "CCSD(T)": 186.8, "ωB97M-V in C-PCM": 185.1}, {"member": "GeH₃–GeH₃", "ωB97M-V": 156.2, "PBE0-D3(BJ)": 158.0, "r²SCAN-D4": 149.5, "LC-ωPBE-D3(BJ)": 167.4, "CCSD(T)": 171.9, "ωB97M-V in C-PCM": 165.8}, {"member": "SiH₃–SnH₃", "ωB97M-V": 78.0, "PBE0-D3(BJ)": 87.4, "r²SCAN-D4": 76.3, "LC-ωPBE-D3(BJ)": 101.7, "CCSD(T)": 84.2, "ωB97M-V in C-PCM": 89.5}, {"member": "GeH₃–SnH₃", "ωB97M-V": 143.5, "PBE0-D3(BJ)": 141.7, "r²SCAN-D4": 132.8, "LC-ωPBE-D3(BJ)": 154.4, "CCSD(T)": 158.9, "ωB97M-V in C-PCM": 154.3}], "agreement": {"margin": 4.0, "all methods": {"on_each_member's_sign": {"agree": 6, "disagree": 0}, "on_each_pair's_order": {"agree": 14, "disagree": 0, "too_close_to_tell": 1}}, "PBE0-D3(BJ) against ωB97M-V": {"on_each_member's_sign": {"agree": 6, "disagree": 0}, "on_each_pair's_order": {"agree": 14, "disagree": 0, "too_close_to_tell": 1}, "mean_difference": 1.85, "mean_absolute_difference_as_percent_of_the_mean_size": 2.6, "mean_absolute_difference_in_changes_between_members_as_percent_of_their_mean_size": 10.6}, "r²SCAN-D4 against ωB97M-V": {"on_each_member's_sign": {"agree": 6, "disagree": 0}, "on_each_pair's_order": {"agree": 15, "disagree": 0}, "mean_difference": -4.82, "mean_absolute_difference_as_percent_of_the_mean_size": 3.9, "mean_absolute_difference_in_changes_between_members_as_percent_of_their_mean_size": 8.2}, "LC-ωPBE-D3(BJ) against ωB97M-V": {"on_each_member's_sign": {"agree": 6, "disagree": 0}, "on_each_pair's_order": {"agree": 14, "disagree": 0, "too_close_to_tell": 1}, "mean_difference": 13.7, "mean_absolute_difference_as_percent_of_the_mean_size": 11.1, "mean_absolute_difference_in_changes_between_members_as_percent_of_their_mean_size": 13.5}, "CCSD(T) against ωB97M-V": {"on_each_member's_sign": {"agree": 6, "disagree": 0}, "on_each_pair's_order": {"agree": 15, "disagree": 0}, "mean_difference": 13.4, "mean_absolute_difference_as_percent_of_the_mean_size": 10.9, "mean_absolute_difference_in_changes_between_members_as_percent_of_their_mean_size": 10.1}, "ωB97M-V in C-PCM against ωB97M-V": {"on_each_member's_sign": {"agree": 6, "disagree": 0}, "on_each_pair's_order": {"agree": 15, "disagree": 0}, "mean_difference": 11.3, "mean_absolute_difference_as_percent_of_the_mean_size": 9.2, "mean_absolute_difference_in_changes_between_members_as_percent_of_their_mean_size": 5.7}}}, {"quantity": "the free energy of the whole reaction with the neutral reagent, between separate molecules with no explicit water at 25 °C, in kJ/mol", "methods_and_checks": ["Each cluster is a free molecule, whose name gives the bond that breaks after a dash, or as atoms 1 and 2 of its SMILES, and one step's rate isn't a film's etch rate. The functionals' values are def2-TZVPD single points by PySCF 2.15.1, in SMD water unless another continuum is named, on B3LYP-D4's structures, which a learned potential proposed, and with B3LYP-D4's vibrations. Any CCSD(T) is Psi4 1.11's DLPNO, with MP2's correction to the basis limit and ωB97M-V's solvation. The separate reactants are the cluster alone, and the etchant with its waters, each at 1 mol/L but for water, which is pure.", "Against eight measured equilibria, ωB97M-V's net reactions are 28 kJ/mol (109%) too favourable for the four in which HF replaces a borate's OH, and 6 (47%) off on average for the rest.", "Against the NBS tables (Wagman et al., J. Phys. Chem. Ref. Data 11, Suppl. 2, 1982), ωB97M-V in SMD hydrates a lone HF 14 kJ/mol (43%) too weakly, and a water 4 kJ/mol (16%) too strongly, which by itself makes the side with HF too high."], "members": [{"member": "SiH₃–SiH₃", "ωB97M-V": -116.2, "PBE0-D3(BJ)": -93.1, "r²SCAN-D4": -108.8, "LC-ωPBE-D3(BJ)": -101.3, "CCSD(T)": -111.1, "ωB97M-V in C-PCM": -117.5}, {"member": "SiH₃–GeH₃", "ωB97M-V": -100.3, "PBE0-D3(BJ)": -81.8, "r²SCAN-D4": -96.2, "LC-ωPBE-D3(BJ)": -90.6, "CCSD(T)": -96.5, "ωB97M-V in C-PCM": -101.6}, {"member": "GeH₃–SiH₃", "ωB97M-V": -43.1, "PBE0-D3(BJ)": -25.7, "r²SCAN-D4": -37.9, "LC-ωPBE-D3(BJ)": -34.5, "CCSD(T)": -32.4, "ωB97M-V in C-PCM": -38.1}, {"member": "GeH₃–GeH₃", "ωB97M-V": -28.0, "PBE0-D3(BJ)": -13.9, "r²SCAN-D4": -25.4, "LC-ωPBE-D3(BJ)": -24.0, "CCSD(T)": -18.4, "ωB97M-V in C-PCM": -23.3}, {"member": "SiH₃–SnH₃", "ωB97M-V": -91.5, "PBE0-D3(BJ)": -72.4, "r²SCAN-D4": -87.2, "LC-ωPBE-D3(BJ)": -82.4, "CCSD(T)": -86.5, "ωB97M-V in C-PCM": -92.6}, {"member": "GeH₃–SnH₃", "ωB97M-V": -15.0, "PBE0-D3(BJ)": -0.6, "r²SCAN-D4": -12.2, "LC-ωPBE-D3(BJ)": -12.1, "CCSD(T)": -3.2, "ωB97M-V in C-PCM": -10.6}], "agreement": {"margin": 4.0, "all methods": {"on_each_member's_sign": {"agree": 5, "disagree": 0, "too_close_to_tell": 1}, "on_each_pair's_order": {"agree": 15, "disagree": 0}}, "PBE0-D3(BJ) against ωB97M-V": {"on_each_member's_sign": {"agree": 5, "disagree": 0, "too_close_to_tell": 1}, "on_each_pair's_order": {"agree": 15, "disagree": 0}, "mean_difference": 17.8, "mean_absolute_difference_as_percent_of_the_mean_size": 27.0, "mean_absolute_difference_in_changes_between_members_as_percent_of_their_mean_size": 7.8}, "r²SCAN-D4 against ωB97M-V": {"on_each_member's_sign": {"agree": 6, "disagree": 0}, "on_each_pair's_order": {"agree": 15, "disagree": 0}, "mean_difference": 4.4, "mean_absolute_difference_as_percent_of_the_mean_size": 6.7, "mean_absolute_difference_in_changes_between_members_as_percent_of_their_mean_size": 4.1}, "LC-ωPBE-D3(BJ) against ωB97M-V": {"on_each_member's_sign": {"agree": 6, "disagree": 0}, "on_each_pair's_order": {"agree": 15, "disagree": 0}, "mean_difference": 8.2, "mean_absolute_difference_as_percent_of_the_mean_size": 12.5, "mean_absolute_difference_in_changes_between_members_as_percent_of_their_mean_size": 10.1}, "CCSD(T) against ωB97M-V": {"on_each_member's_sign": {"agree": 5, "disagree": 0, "too_close_to_tell": 1}, "on_each_pair's_order": {"agree": 15, "disagree": 0}, "mean_difference": 7.67, "mean_absolute_difference_as_percent_of_the_mean_size": 11.7, "mean_absolute_difference_in_changes_between_members_as_percent_of_their_mean_size": 8.0}, "ωB97M-V in C-PCM against ωB97M-V": {"on_each_member's_sign": {"agree": 6, "disagree": 0}, "on_each_pair's_order": {"agree": 15, "disagree": 0}, "mean_difference": 1.73, "mean_absolute_difference_as_percent_of_the_mean_size": 4.5, "mean_absolute_difference_in_changes_between_members_as_percent_of_their_mean_size": 7.1}}}]}